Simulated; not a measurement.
{"property": "core-level binding energies and their shifts (XPS)", "surface": "hydroxylated anatase TiO₂(001), with 4.7 terminal OH per nm²", "species": "What this step leaves on the surface.", "step": "Surface group's replacement, on hydroxylated anatase TiO₂(001), with 4.7 terminal OH per nm²: HCOOH replaces a surface OH with O₂CH, releasing H₂O", "equation": "OH* + HCOOH → O₂CH* + H₂O", "notation": "A star marks what is bound to the surface.", "molecules": ["HCOOH, formic acid", "H₂O, water"], "structure_from": "r²SCAN+rVV10 in our DFT code relaxed it, after a search with a learned potential. In that functional the step's energy is -0.03 eV, where a negative one is downhill. That doesn't show that the step occurs, and the product may have lower forms.", "series": ["Core levels after a step on several surfaces: HCOOH replaces a surface OH with O₂CH, releasing H₂O, changing the surface", "Core levels after a step on hydroxylated anatase TiO₂(001), with 4.7 terminal OH per nm²: HY replaces a surface OH with Y, releasing H₂O, changing the molecule HY"], "slab": "The slab was cut from the bulk crystal, with 4 trilayers, of which the lowest 2 are held. Split water has opened every third row of its Ti–O–Ti bridges, at places that were sought with the learned potential PET-MAD and ranked in r²SCAN+rVV10. Its back has the same ending, which is held too. Here its cell has 79 O, 36 Ti, 12 H and C in all, on 1.28 nm², which makes 0.78 of the added species per nm². The spacing of the opened rows is this cell's, and the slab leaves out the real clean face's reconstruction. One OH in six gives no hydrogen bond.", "definition": "A binding energy is the energy that takes one electron out of that atom's core shell, with the other electrons relaxed and the nuclei held, as in the main line of an X-ray photoelectron spectrum (XPS). It counts from the clean face's vacuum level, with the substrate's own lines held where they are on the clean face, as spectra are aligned in practice. A measured spectrum counts from the sample's Fermi level, and so lies several eV lower, so it's the distances between the lines here, the substrate's included, that compare with one. A shift is this line less the other, so that a positive one is a higher binding energy. Its initial-state part is the change in the depth of the shell's Kohn–Sham level without a hole, and its final-state part is the rest, which is negative where the hole is better screened. Satellites, multiplets and vibrations are left out.", "method": "Plane-wave PAW DFT in VASP 6.6.1, in r²SCAN, HSE06 and PBEsol, all on that one structure, with a cutoff of 450 eV, real-space projectors, Gaussian smearing of 0.05 eV, a shifted 2×2 mesh, and the Coulomb kernel cut off across the vacuum. The PAW files are O, Ti_sv, H and C. Each energy is the difference of two self-consistent total energies, with and without the hole (ΔSCF). The hole is spherical and has no spin, and the rest of the core is frozen. The runs have no spin. The electron leaves the slab. Our own classical correction turns the thin slab, with a hole in every cell, into a thick solid with one hole. It treats the hole as a charge in a layered dielectric (after Komsa and Pasquarello, Phys. Rev. Lett. 110, 095505, 2013), whose permittivity is the slab's own answer to a field in r²SCAN. With a hole the bands' fillings are held, with few or no empty bands, so VASP's warnings of too few bands and of their order are expected. The energy is minimised until a step gains under 3 meV, or for at most 16 steps (twice, if those still gain over 30), in PBEsol from the ground state's orbitals, and then in each other functional from the last one's. That aims at the state which grows out of the ground state, though where the hole pulls an empty level down, electrons can drift into it. HSE06 took one point of that mesh, plus r²SCAN's change from there to the whole mesh. Charges are Bader's, from critic2, and count the hole's own. They're only a rough guide to a shift, since a hole makes its atom's basin swell, and the border between two atoms of one element moves easily. So a species' gain of Bader electrons overstates what the hole draws from the slab, most of all where its atom is bonded to the surface. A bond here is a distance within about 0.4 Å of the sum of two covalent radii.", "scale": "The calculation gives only differences, so each functional is made to match one measured line of each element, which no shift depends on: O 1s at 539.9 eV in H2O gas (as given by Ozaki et al., 2016); C 1s at 290.84 eV in CH4 gas (as given by Wang and Chong, 2025); Ti 2p3/2 at 453.8 eV from the Fermi level in titanium (as given by the X-Ray Data Booklet), with HSE06 made to match r²SCAN on TiCl4 gas instead. ", "known_errors": "Our lab check was on OH, water and small molecules on oxides, half of them on TiO₂. r²SCAN missed 14 measured shifts between two lines of one element in one sample by 0.30 eV on average, or 11% of their mean size (HSE06 by 0.31 eV and PBEsol by 0.29 eV), and by 1.1 at most, and had the right sign in 14 of the 14 of 0.2 eV or more. It missed 4 distances between lines of unlike elements by 0.34 eV on average, or 0.16% (HSE06 by 0.26 eV and PBEsol by 0.53 eV), and by 0.5 at most. That met our own marks. A transition metal's own line in a compound is less sure: r²SCAN missed 6 measured shifts of Ti, Cr, Fe and Co between gases by 0.45 eV on average, or 18% (HSE06 by 0.30 eV). The scale of Ti is set in a metallic crystal, and carries over to other materials less well. On such scales r²SCAN's binding energies of gases were off from measurements by -0.1 to +0.1 eV for Sn, -1.2 to -0.3 eV for Ti, -1.1 to -0.3 eV for Cr, +0.3 to +0.4 eV for Fe and +0.2 to +0.9 eV for Co (at most 0.3%), and no other element was tested. A distance between such a line and another element's has that error too, and shifts between like compounds should be surer. On the molecules by which we chose the PAW files, r²SCAN's shifts differed on average from those of all-electron PySCF, whose whole core relaxes, by 0.03 eV for O (2%; 8 molecules; 0.05 eV in the final-state part alone), 0.05 eV for C (1%; 10 molecules; 0.03 eV in the final-state part alone) and 0.09 eV for Ti (3%; 3 molecules; 0.10 eV in the final-state part alone). In tests on a few insulators and semiconductors, a line moved by 0.03 eV on average and 0.16 at most with the holes twice as far apart, at the same coverage (21 holes, in PBEsol); by 0.03 eV on average and 0.10 at most with a thicker slab (9 holes, in PBEsol); by 0.01 eV on average and 0.08 at most with a finer k-mesh (15 holes, in PBEsol); by 0.03 eV on average and 0.13 at most with a cutoff of 600 eV and exact projectors (9 holes, in r²SCAN). Between our thin slabs of one compound, the distance of the substrate's own lines from each other varies by up to about 0.4 eV (0.7 in SrTiO₃). No shift of a surface species from a free molecule was checked against measurements, and such a one also has the error of the face's vacuum level. The lines are for this coverage, and include the field of the species in the other cells. In three PBEsol tests outside metals, a quarter of the coverage moved a line by 0.14 to 0.37 eV, or 14 to 27% of the species' change to the vacuum level. A line also depends on its structure: bonds 0.02 Å shorter moved one molecule's Hf 4f by 0.22 eV.", "substrate": {"about": "Its own lines are of a hole on one atom near the clean slab's middle, which is only 5 Å under its outermost atoms, moved by their initial-state shifts to the mean of that element's atoms there.", "binding_energy_eV": {"Ti 2p3/2": {"r²SCAN": 463.5, "HSE06": 463.84, "PBEsol": 463.03}, "O 1s": {"r²SCAN": 535.65, "HSE06": 535.76, "PBEsol": 535.69}}, "standard_deviation_of_those_atoms'_levels_in_r²SCAN_eV": {"Ti": 0.06, "O": 0.12}, "electronic_permittivity_in_the_slab's_middle_in_r²SCAN": 5.7, "change_of_the_vacuum_level_from_the_clean_face's_in_r²SCAN_eV": -0.49}, "lines": [{"line": "O 1s", "atom": "O1", "which_is": "O in CHO2, bonded to C, and to Ti of the surface", "atoms_like_it_with_itself": 2, "bond_lengths_ang": {"C": [1.26], "surface Ti": [2.05]}, "height_over_the_clean_face's_outermost_heavy_atom_ang": 0.4, "binding_energy_eV": {"r²SCAN": 538.1, "HSE06": 538.16, "PBEsol": 538.04}, "shifts": [{"from": "the substrate's own line", "eV": {"r²SCAN": 2.44, "HSE06": 2.41, "PBEsol": 2.36}, "initial-state_part_in_r²SCAN_eV": 0.87, "final-state_part_in_r²SCAN_eV": 1.57}, {"from": "free HCOOH's O bonded to C", "eV": {"r²SCAN": -0.78, "HSE06": -0.71, "PBEsol": -0.92}, "initial-state_part_in_r²SCAN_eV": 1.45, "final-state_part_in_r²SCAN_eV": -2.23}], "in_r²SCAN": {"bader_charge_without_and_with_the_hole_e": [-1.22, -0.71], "species'_gain_of_bader_electrons_with_the_hole": 0.25, "range_of_the_like_atoms'_initial-state_shifts_from_this_one_eV": [0.0, 0.05], "correction_for_the_hole's_images_already_included_eV": 2.55}}, {"line": "C 1s", "atom": "C2", "which_is": "C in CHO2, bonded to H and 2 O", "atoms_like_it_with_itself": 1, "bond_lengths_ang": {"H": [1.1], "O": [1.26, 1.26]}, "height_over_the_clean_face's_outermost_heavy_atom_ang": 0.9, "doubt": "Its energy was slow to settle, probably as electrons drifted into a level that the hole pulls down. So every functional's value may include some or all of that transfer, and a measured line may be split, or lie higher. ", "binding_energy_eV": {"r²SCAN": 294.7, "HSE06": 295.08, "PBEsol": 294.39}, "shifts": [{"from": "free HCOOH's C bonded to H and 2 O", "eV": {"r²SCAN": -1.03, "HSE06": -0.84, "PBEsol": -1.2}, "initial-state_part_in_r²SCAN_eV": 1.23, "final-state_part_in_r²SCAN_eV": -2.26}], "in_r²SCAN": {"bader_charge_without_and_with_the_hole_e": [1.66, 0.51], "species'_gain_of_bader_electrons_with_the_hole": 0.32, "correction_for_the_hole's_images_already_included_eV": 2.57}}, {"line": "Ti 2p3/2", "atom": "Ti3", "which_is": "surface Ti bonded to 5 O, and to O of the species", "atoms_like_it_with_itself": 1, "bond_lengths_ang": {"O": [1.85, 1.92, 1.92, 1.97, 2.04], "species O": [2.03]}, "height_over_the_clean_face's_outermost_heavy_atom_ang": -1.6, "binding_energy_eV": {"r²SCAN": 463.62, "HSE06": 463.96, "PBEsol": 463.16}, "shifts": [{"from": "the substrate's own line", "eV": {"r²SCAN": 0.13, "HSE06": 0.12, "PBEsol": 0.13}, "initial-state_part_in_r²SCAN_eV": 0.03, "final-state_part_in_r²SCAN_eV": 0.1}], "in_r²SCAN": {"bader_charge_without_and_with_the_hole_e": [2.35, 2.14], "correction_for_the_hole's_images_already_included_eV": 2.27}}, {"line": "Ti 2p3/2", "atom": "Ti4", "which_is": "surface Ti bonded to 4 O, and to O of the species", "atoms_like_it_with_itself": 1, "bond_lengths_ang": {"O": [1.68, 1.94, 1.97, 2.01], "species O": [2.05]}, "height_over_the_clean_face's_outermost_heavy_atom_ang": -1.6, "binding_energy_eV": {"r²SCAN": 463.15, "HSE06": 463.38, "PBEsol": 462.7}, "shifts": [{"from": "the substrate's own line", "eV": {"r²SCAN": -0.35, "HSE06": -0.46, "PBEsol": -0.33}, "initial-state_part_in_r²SCAN_eV": -0.69, "final-state_part_in_r²SCAN_eV": 0.34}], "in_r²SCAN": {"bader_charge_without_and_with_the_hole_e": [2.27, 2.09], "correction_for_the_hole's_images_already_included_eV": 2.27}}], "agreement_of_the_functionals": {"shifts_whose_sign_they_agree_on": 5, "shifts_whose_sign_they_disagree_on": 0, "their_mean_span": "0.16 eV, or 17% of the shifts' mean size"}, "clean_face's_top_atoms'_binding_energies_in_r²SCAN_eV": ["O bonded to H and Ti, 0.1 Å deep: 536.17", "O bonded to H and Ti, 0.1 Å deep: 536.97", "Ti bonded to 5 O, 1.7 Å deep: 463.21", "O bonded to 2 Ti, 0.9 Å deep: 535.73", "O bonded to 3 Ti, 1.9 Å deep: 535.79", "O bonded to 3 Ti, 3.5 Å deep: 535.63"], "structure": {"about": "In Å, with z along the outward normal. The atoms with lines are numbered, and the rest of the species and the slab's nearest atoms follow.", "cell_ang": [[11.325, 0.0, 0.0], [0.0, 11.325, 0.0], [0.0, 0.0, 24.0]], "atoms": ["O1 0.00 0.00 0.00", "C2 0.00 1.15 0.52", "Ti3 0.01 3.05 -1.93", "Ti4 0.01 -0.53 -1.98", "O 0.02 2.28 -0.05", "H -0.02 1.18 1.61", "O -0.01 1.12 -2.31", "O 0.04 4.83 -1.40", "O 1.88 3.01 -2.38", "O -1.85 3.04 -2.38", "O 1.90 -0.86 -2.30", "O -1.91 -0.89 -2.25", "O 0.00 -1.03 -3.93", "O 0.01 3.13 -3.97", "O -0.12 -3.09 -1.20", "H -0.97 -3.01 -0.73", "Ti 1.89 -0.92 -4.29", "Ti -1.87 -0.93 -4.30", "Ti 1.84 2.91 -4.35", "Ti -1.82 2.91 -4.35", "Ti 0.03 6.53 -2.05"]}, "run_times": ["the ground state of a slab in VASP, in PBEsol and then r²SCAN, with its answer to a field (128 atoms): 1,460 s on 16 vCPUs (Intel Xeon).", "the ground state of a slab in VASP, in PBEsol and then r²SCAN and then HSE06 (128 atoms): 3,658 s on 16 vCPUs (AMD EPYC).", "a core hole of a slab in VASP, in PBEsol and then r²SCAN, 4 runs (128 atoms): 762 to 1,031 s each on 16 vCPUs (AMD EPYC, Intel Xeon).", "a core hole of a slab in VASP, in PBEsol and then r²SCAN and then HSE06, 4 runs (128 atoms): 1,763 to 3,554 s each on 16 vCPUs (AMD EPYC, Intel Xeon)."]}